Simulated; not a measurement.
{"material": "Cu₁₁Sb₃ with Co on 2 of 22 Cu sites", "family": "alloyed compounds of solder joints and wire bonds", "design": {"compound": "Cu11Sb3", "pad_additive": "Co", "pad_percent": 10, "solder_additive": "none", "solder_percent": 40}, "method": "r²SCAN with PAW at 550 eV and 0.25 eV of Methfessel–Paxton smearing, on a k-mesh that stands for a block about 54 Å wide (80 Å for cells of up to eight atoms). The cell and atoms are relaxed within their starting symmetry, from a measured structure or a listed one that a learned potential may have relaxed. Additives sit where the learned potential PET-MAD, by relaxing candidates, finds them lowest. The elements and rivals were relaxed beforehand in the same way. Where a crystal has no moments and its bands overlap by under 0.4 eV, its gap is given too, in r²SCAN and HSE06, without spin–orbit coupling.", "check_against_measurements": {"summary": "For plain compounds the change of volume passed its check against diffraction, where differences between two missed by 1.6 percentage points (root mean square, 106 crystals), or 2.1 for those of Fe and Co (19). So did an additive's effect on it in alloys without Fe or Co, missing by 0.8 in 10 series. The heat was compared with calorimetry on 52 crystals, and on 11 additions, whose effects it missed by 3.7 kJ for each mole of atoms, against a bar of 2.5, and the energy above rivals is unchecked.", "properties": {"change of volume": {"bar": "missed, with an error in an additive's effect of 1.01 percentage points in alloys with Fe or Co, the only ones that missed, against a bar of 1 and 1.7 for predicting no change", "least_change_taken_as_resolved": "2.2 percentage points"}, "heat of reaction": {"bar": "missed, with an error in a change of 11 kJ for each mole of atoms, against a bar of 8 and 27 for predicting no change", "least_change_taken_as_resolved": "11.1 kJ/mol of atoms"}}}, "no_result": "The crystal did not come to rest.", "run_times": ["search of arrangements with the learned potential PET-MAD (28 atoms): 48 s on 16 vCPUs (AMD EPYC).", "r²SCAN relaxation of the cell (28 atoms): 5,490 s on 16 vCPUs (Intel Xeon).", "r²SCAN relaxation of the cell, 8 runs (28 atoms): 4,900 to 6,834 s each on 60 vCPUs (AMD EPYC, Intel Xeon)."]}